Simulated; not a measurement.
{"formula": "Na2In2GeS6", "space_group": "Cc", "property": "band gap", "method": {"name": "HSE06, without phonons or spin–orbit coupling, but for the values that name the coupling", "program": "dft", "known_error": "In our tests on 150 semiconductors to which it gave 1 to 4 eV, HSE06 missed the measured gap by 0.3 eV on average, and was up to about 1 eV too narrow in ionic ones."}, "values": {"band_gap_eV": 3.39, "gap_type": "direct", "valence_top_at": "Γ", "conduction_bottom_at": "Γ", "least_direct_gap_eV": 3.39, "band_gap_with_spin_orbit_eV": 3.38}, "measured": ["Measured: band gap 3.17 eV (powder, 298 K, UV-vis diffuse reflectance)."], "structure": {"cell": {"a": 12.164, "b": 7.771, "c": 12.294, "beta": 109.05}, "sites": [["Na", "4a", 0, 0.0754, 0], ["Na", "4a", 0.2203, 0.3023, 0.6684], ["In", "4a", 0.0396, 0.4184, 0.3131], ["In", "4a", 0.3543, 0.0649, 0.0073], ["Ge", "4a", 0.2927, 0.2241, 0.2538], ["S", "4a", 0.02, 0.2758, 0.4832], ["S", "4a", 0.2156, 0.0022, 0.8099], ["S", "4a", 0.2173, 0.2526, 0.0655], ["S", "4a", 0.251, 0.4558, 0.3399], ["S", "4a", 0.4169, 0.1965, 0.626], ["S", "4a", 0.4843, 0.2294, 0.3021]], "relaxed_in": "r²SCAN+rVV10", "starting_structure": "a measured one from the Crystallography Open Database"}, "ground_state": {"method": "r²SCAN+rVV10", "program": "dft", "energy_above_hull_meV_per_atom": 9, "band_gap_eV": 2.71, "magnetic_order": "none"}, "notes_on_the_results": {"notes": ["The gap with spin–orbit coupling is HSE06's, less the 0.01 eV that the coupling takes from the gap in r²SCAN on this structure."]}, "run_times": {"this_property": ["HSE06 single point with band energies (22 atoms, 24 k-points, bands at 2 k-points): 39 s on 32 vCPUs (AMD EPYC).", "r²SCAN single point (22 atoms, 24 k-points): 22 s on 4 vCPUs (AMD EPYC).", "r²SCAN single point (22 atoms, 75 k-points): 23 s on 16 vCPUs (AMD EPYC).", "r²SCAN single point with band energies (22 atoms, 24 k-points, bands at 54 k-points): 17 s on 16 vCPUs (AMD EPYC).", "r²SCAN single point with band energies (22 atoms, 24 k-points, bands at 5 k-points): 23 s on 4 vCPUs (AMD EPYC).", "r²SCAN+SOC single point with band energies (22 atoms, 24 k-points, with a search for the band edges over many further k-points): 94 s on 16 vCPUs (AMD EPYC).", "Together these used 60 vCPU-minutes.", "Of these, the runs added for a study of the band edges with spin–orbit coupling (methods run: r²SCAN, r²SCAN+SOC) used 39 vCPU-minutes.", "A calculation may also rest on runs that weren't added for it."]}}